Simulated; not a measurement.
{"formula": "SrZnOsO5", "space_group": "P-1", "property": "relaxed structure and formation energy", "method": {"name": "r²SCAN", "program": "dft", "known_error": "On oxides and halides in our tests, it missed measured formation enthalpies by 0.07 eV per atom and volumes by 1% on average. Its competing phases and elements may have used any of our builds. Put on one zero, their energies agreed within 0.13 meV per atom in nine of ten, but about one magnetic run in fifty ended in another state."}, "notes": ["A learned potential took the relaxation's first steps, and DFT finished it. No distortion of lower symmetry was looked for, except any that an order of spins or orbitals brings, so the crystal may be unstable against one.", "The values with spin–orbit coupling rest on a further run, with no atom moved and the spins started along c. All the others leave it out.", "The hull is built from a list of measured and predicted phases of these elements, in the same method. Most of those were relaxed by a learned potential and then loosely by DFT, which in a few left the potential's cell as it was.", "In our tests the cohesive energies of 22 transition metals missed by 0.4 eV per atom on average, and a compound carries its elements' errors in proportion.", "The states at the Fermi level are averaged over about 0.1 eV.", "A label such as Os1 counts that element's sites, in the structure's order.", "The formation energy is relative to fcc Sr (ferromagnetic in r²SCAN, unlike the real metal; the moments lower that metal by about 8 meV per Sr atom), hcp Zn, hcp Os and O₂ molecules.", "Our list of phases has no other structure of this formula, so none was compared.", "Without a U, r²SCAN can turn an insulating oxide or halide with moments into a metal.", "The magnetic orders were compared without spin–orbit coupling, which is strong on Os, and can change which is lowest.", "r²SCAN can give a metal moments that are too large, or that the real one lacks, and can choose the wrong order."], "caution": "Some of these results are doubtful; see the notes after them.", "structure": {"cell": {"a": 5.593, "b": 5.852, "c": 7.342, "alpha": 105.96, "beta": 99.52, "gamma": 109.28}, "sites": [["Sr", "2i", 0.3486, 0.6837, 0.2136], ["Zn", "2i", 0.3122, 0.69, 0.735], ["Os", "1a", 0, 0, 0], ["Os", "1b", 0, 0, 0.5], ["O", "2i", 0.0675, 0.9513, 0.2496], ["O", "2i", 0.0741, 0.7001, 0.8962], ["O", "2i", 0.255, 0.3373, 0.5905], ["O", "2i", 0.2744, 0.8816, 0.569], ["O", "2i", 0.366, 0.2244, 0.0572]], "relaxed_in": "r²SCAN", "before_relaxation": {"source": "a calculated one from the Alexandria database", "space_group": "C2/c", "cell": {"a": 6.9, "b": 9.458, "c": 7.458, "beta": 114.33}, "sites": [["Sr", "4e", 0, 0.3291, 0.25], ["Zn", "4e", 0, 0.6963, 0.25], ["Os", "4a", 0, 0, 0], ["O", "4e", 0, 0.0397, 0.25], ["O", "8f", 0.0927, 0.1972, 0.5777], ["O", "8f", 0.2084, 0.447, 0.9111]]}}, "values": {"formation_energy_eV_per_atom": -1.821, "energy_above_hull_meV_per_atom": 15, "cohesive_energy_eV_per_atom": 5.02, "band_gap_eV": 0.0, "states_at_fermi_level_per_eV_per_atom": 0.26, "unenhanced_sommerfeld_coefficient_mJ_per_K2_per_mol_of_atoms": 0.62, "density_g_per_cm3": 6.72, "volume_Å3_per_atom": 13.08, "magnetic_order": "ferrimagnetic", "kind_of_order_is_decided_in_this_method": false, "net_moment_μB_per_formula_unit": 0.36, "formation_energy_with_spin_orbit_eV_per_atom": -1.825, "band_gap_with_spin_orbit_eV": 0.0, "states_at_fermi_level_with_spin_orbit_per_eV_per_atom": 0.28, "dimensions_of_bonding": 3, "is_polar": false, "nearest_neighbours_Å": {"Os–O": 1.87, "Zn–O": 1.9, "Sr–O": 2.48}, "neighbours": {"Sr": "8 O at 2.48 to 2.80 Å", "Zn": "4 O (1 at 1.90, 2 at 1.93 and 1 at 1.97 Å) [ZnO₄ tetrahedron, angles 98 to 126°]", "Os1": "6 O (2 at 1.92 and 4 at 1.93 Å) [OsO₆ octahedron, angles 86 to 94°]", "Os2": "6 O (2 at 1.87, 2 at 1.90 and 2 at 1.93 Å) [OsO₆ octahedron, angles 87 to 93°]", "O1": "2 Os at 1.90 and 1.93 Å (147° apart) and 1 Sr at 2.56 Å", "O2, O4 and O5": "1 Os at 1.92 to 1.93 Å, 1 Zn at 1.90 to 1.97 Å (Os–O–Zn 123 to 133°) and 2 Sr at 2.48 to 2.80 Å", "O3": "1 Os at 1.87 Å, 1 Zn at 1.93 Å (Os–O–Zn 141°) and 1 Sr at 2.49 Å"}, "shortest_distances_of_other_pairs_Å": {"Zn–Os": 3.38, "Sr–Zn": 3.39, "Sr–Os": 3.46, "Os–Os": 3.67, "Zn–Zn": 3.96}, "lowest_mixture_of_other_formulas": [{"formula": "Sr3Os2O9", "space_group": "R-3m", "share_of_atoms": 0.461, "formation_energy_eV_per_atom": -2.127, "structure_is_from": "our own calculations"}, {"formula": "ZnO", "space_group": "P6_3mc", "share_of_atoms": 0.25, "formation_energy_eV_per_atom": -1.636, "structure_is_from": "the Materials Project"}, {"formula": "Sr4Os6O19", "space_group": "I23", "share_of_atoms": 0.191, "formation_energy_eV_per_atom": -1.815, "structure_is_from": "Alexandria"}, {"formula": "OsO4", "space_group": "C2/c", "share_of_atoms": 0.099, "formation_energy_eV_per_atom": -1.023, "structure_is_from": "the Materials Project"}], "energy_above_that_mixture_meV_per_atom": 15}, "notes_on_the_results": {"notes": ["The crystal's relaxation began in space group C2/c with 16 atoms in the primitive cell, and didn't keep that symmetry.", "Through its 8 O, Sr shares edges with 3 Sr, 2 Zn and 4 Os, and corners with 3 Zn and 1 Os. Through its 4 O, Zn shares edges with 2 Sr, and corners with 3 Sr and 4 Os. Through its 6 O, Os1 shares edges with 4 Sr, and corners with 2 Sr, 4 Zn and 2 Os (Os–O–Os 147°). Through its 6 O, Os2 shares edges with 4 Sr, and corners with 4 Zn and 2 Os (Os–O–Os 147°).", "The magnetic order is undecided, since the lowest states are too close to rank with confidence."]}, "run_times": {"relaxation_and_ground_state": ["The learned potential PET-MAD, first guess at the structure, which DFT may not use (16 atoms): 12 s on 4 vCPUs (Intel Xeon).", "r²SCAN single point, 2 runs (16 atoms): 12 s (100 k-points, light settings) and 16 s (45 k-points, spin-polarised) on 4 vCPUs (AMD EPYC).", "r²SCAN single point, 24 runs (spin-polarised): from 8 s (16 atoms, 100 k-points, light settings) to 85 s (32 atoms, 256 k-points) on 16 vCPUs (AMD EPYC), summing to 10 min.", "r²SCAN relaxation, 9 runs (spin-polarised): from 31 s (16 atoms, 192 k-points, 7 steps) to 3.9 min (32 atoms, 256 k-points, 5 steps) on 16 vCPUs (AMD EPYC), summing to 14 min.", "r²SCAN single point with band energies (16 atoms, 432 k-points, bands at 562 k-points, spin-polarised): 47 s on 16 vCPUs (AMD EPYC).", "r²SCAN single point with density of states (16 atoms, 120 k-points, 960-point k-mesh for the density of states, spin-polarised): 26 s on 16 vCPUs (AMD EPYC).", "r²SCAN+SOC single point with density of states (16 atoms, 120 k-points, 960-point k-mesh for the density of states): 5.9 min on 16 vCPUs (AMD EPYC).", "Together these used 8.4 vCPU-hours."]}}